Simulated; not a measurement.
{"compound": "Li4Na4(OtBu)8", "formula": "C32H72Li4Na4O8", "g_per_mol": 704.6, "ligands_with_charges_guessed_from_their_bond_lengths": {"OtBu": "CC(C)(C)[O-], bound 4 by 1 O to 3 metal atoms, 4 by 1 O to 4 metal atoms"}, "crystal": "The start is a measured structure (at 160 K, David R. Armstrong et al., 2000, doi:10.1021/ja002217z; COD 4116232). As it's used here, it's in P2_1 and is made of molecules, with 4 C32H72Li4Na4O8 in a primitive cell.", "method": "Plane-wave PAW DFT in VASP 6.6.1, at 520 eV, without spin–orbit coupling. rev-vdW-DF2 relaxed the crystal, with its cell and in its starting symmetry unless a mode at Γ proved clearly unstable, and the free molecule. r²SCAN-D4, r²SCAN+rVV10 and, in all but the dearest crystals, PBE0-D4 are single points on those structures. The compound is taken to stay this crystal and to evaporate whole: melting, other crystal forms, the loss of a ligand and decomposition weren't calculated, so a value doesn't show that it can be sublimed. Each molecule is in a cube that keeps it over 9 Å from its images, with a dipole correction. The crystal's k-mesh is 2×1×1 for its energies, in a primitive cell of 11.9×18.7×20.3 Å, and repeats over at least 10.5 Å for its relaxation. PBE0's exact exchange is cut off at 7 Å in both phases. No larger or smaller molecule was tried in the vapour. Its vibrations weren't calculated, so it has no vapour pressure, and the crystal's stability is untested.", "known_errors": ["In a check against measurements, rev-vdW-DF2 met our marks for enthalpies and temperatures, but missed our mark for changes between like compounds. They're mostly halides, carbonyls, cyclopentadienyls and β-diketonates, with no amide or alkoxide. Some vibrations, single points and gases' shapes were redone after its first scores.", "On 69 measured crystals the enthalpy's mean error was 13% in rev-vdW-DF2, 13% in r²SCAN-D4, 19% in r²SCAN+rVV10 and 11% in PBE0-D4, with biases of +8%, +3%, +17% and +3%. Part of that is the measurements', as two of one compound differ by 13% on average, in the 39 that have several. In rev-vdW-DF2 the change between 92 like pairs was off by 14 kJ/mol (81% of its mean size), with the right sign in 40 of the 53 changes of 10 kJ/mol or more.", "On 29, the kelvins at which a measured pressure is reached were off by 8%, 12%, 8% and 12%, in that order of methods, and the pressures by a mean 1.0, 1.6, 1.0 and 1.7 powers of ten. For the 16 metal-organics, hypothetical packings included, log10 of the calculated pressure over the measured one averaged +1.2, +1.9, +0.1 and +2.4, and 9 M(acac)3's entropies of sublimation were 12 to 20% too high, which r²SCAN+rVV10's high enthalpies offset.", "Hypothetical packings were off by 24% in 25 enthalpies and 15% in 6 temperatures, in rev-vdW-DF2. The worst temperature, ZrBr4's, was off by -44%.", "A second DFT program, our DFT code, repeated 44 early crystals' static energies on the same structures. It differed by a mean 1.5% in r²SCAN+rVV10, but was always lower in rev-vdW-DF2: by 4 to 7% for compounds with carbon, and by up to 18% for halides.", "In small crystals, 680 eV (six tested) or finer grids (five) moved the static energies by 0.6% at most. Another 3 Å on the least vacuum and the mesh's least repeat (eleven) moved them by up to 0.3%, or 2% in SbI3. A larger cell for the vibrations moved six crystals' entropies by up to 1.6%, and their lowest optical modes by up to 7%, but in 39 whose first cell had forces of over 0.04 eV/Å it moved the entropy by up to 6%, and in 17 of those a low mode by 10 to 58%. ", "For a random 30 early molecules of over 35 atoms, a longer search of the gas's shapes, from another seed, gained at most 0.6 kJ/mol (0.3% of the static energy). "], "spin": {"net_unpaired_electrons": "0", "about": "No other spin of the crystal's own molecule was calculated."}, "sublimation": [{"change": "Li4Na4(OtBu)8, crystal → Li4Na4(OtBu)8, gas", "static_energy_kJ_per_mol": {"rev-vdW-DF2": 155.8, "r²SCAN-D4": 132.5, "r²SCAN+rVV10": 159.3, "PBE0-D4": 123.1, "range": "36.2 kJ/mol, 25% of their mean size"}, "enthalpy_at_298_K_kJ_per_mol_guessed_as_2RT_less": {"rev-vdW-DF2": 150.8, "r²SCAN-D4": 127.5, "r²SCAN+rVV10": 154.3, "PBE0-D4": 118.2, "range": "36.1 kJ/mol, 26% of their mean size"}}], "parts_of_the_first_static_energy_kJ_per_mol": {"parting_the_rigid_molecules_in_rev-vdW-DF2": 165.0, "their_relaxing_in_the_gas_in_rev-vdW-DF2": -9.2, "the_D4_term_of_r²SCAN-D4": 102.1, "the_D4_term_of_PBE0-D4": 153.5}, "in_rev-vdW-DF2": {"mean_bonds_Å": {"measured": {"Li–O": 1.876, "Na–O": 2.427, "Li to Li (bridged, and perhaps no bond)": 2.436, "Li to Na (bridged, and perhaps no bond)": 2.789, "Na to Na (bridged, and perhaps no bond)": 3.267}, "relaxed_crystal": {"Li–O": 1.885, "Na–O": 2.422, "Li to Li (bridged, and perhaps no bond)": 2.441, "Li to Na (bridged, and perhaps no bond)": 2.784, "Na to Na (bridged, and perhaps no bond)": 3.262}, "gas": {"Li–O": 1.884, "Na–O": 2.422, "Li to Li (bridged, and perhaps no bond)": 2.444, "Li to Na (bridged, and perhaps no bond)": 2.772, "Na to Na (bridged, and perhaps no bond)": 3.281}}, "crystal": {"density_g_per_cm3": 1.067, "short_contacts_between_molecules_Å": {"H···H": 2.14, "C···H": 2.8, "C···C": 3.64, "Na···C": 4.34}, "space_group": "P2_1", "hall_symbol": "P 2yb", "cell_Å_and_degrees": [18.683, 11.872, 20.295, 90.0, 102.978, 90.0], "fractional_sites": "Na 0.8579 0.4075 0.7420; Na 0.9724 0.2752 0.8640; Na 0.9022 0.2404 0.6307; Na 0.0159 0.1086 0.7514; Na 0.5306 0.2819 0.1322; Na 0.4804 0.4052 0.2590; Na 0.6275 0.1059 0.2392; Na 0.5758 0.2263 0.3648; O 0.8543 0.3377 0.8483; O 0.8898 0.4323 0.6387; O 0.0814 0.2099 0.8431; O 0.9249 0.0530 0.6577; O 0.9948 0.4388 0.7860; O 0.8102 0.2167 0.7056; O 0.9096 0.0954 0.8092; O 0.0333 0.2826 0.6916; O 0.4216 0.3437 0.1515; O 0.6484 0.2146 0.1502; O 0.5633 0.4184 0.3639; O 0.5827 0.0414 0.3318; O 0.5942 0.4407 0.2160; O 0.4932 0.0976 0.1826; O 0.4476 0.2135 0.2899; O 0.6765 0.2736 0.3028; C 0.8813 0.3483 0.9708; C 0.7972 0.4880 0.8994; C 0.7577 0.2873 0.9041; C 0.8071 0.5794 0.5850; C 0.9422 0.5867 0.5873; C 0.8616 0.4431 0.5165; C 0.1172 0.2176 0.9651; C 0.1815 0.0890 0.8992; C 0.1979 0.2973 0.8925; C 0.8592 0.8811 0.6189; C 0.8870 0.0220 0.5367; C 0.9892 0.9100 0.6087; C 0.0633 0.6119 0.7864; C 0.0256 0.5457 0.8907; C 0.9306 0.6157 0.7917; C 0.7057 0.3438 0.6800; C 0.6908 0.1425 0.7108; C 0.7205 0.1899 0.5996; C 0.9203 0.0220 0.9230; C 0.8500 0.9182 0.8220; C 0.9875 0.9321 0.8429; C 0.1354 0.1605 0.6817; C 0.0597 0.2584 0.5805; C 0.1431 0.3699 0.6706; C 0.8237 0.3648 0.9038; C 0.8756 0.5081 0.5837; C 0.1425 0.2034 0.8982; C 0.9156 0.9693 0.6073; C 0.0032 0.5498 0.8131; C 0.7340 0.2233 0.6746; C 0.9169 0.9948 0.8482; C 0.0911 0.2678 0.6570; C 0.3909 0.3655 0.0297; C 0.3422 0.4992 0.1049; C 0.2973 0.3004 0.0926; C 0.6264 0.2179 0.0284; C 0.7264 0.0981 0.0974; C 0.7388 0.3079 0.1011; C 0.5876 0.4126 0.4861; C 0.5055 0.5604 0.4199; C 0.6410 0.5641 0.4257; C 0.5328 0.8665 0.3636; C 0.6682 0.8909 0.3734; C 0.6047 0.9955 0.4511; C 0.5756 0.5579 0.1154; C 0.5305 0.6195 0.2170; C 0.6655 0.6121 0.2219; C 0.4471 0.0339 0.0671; C 0.4256 0.9218 0.1649; C 0.5526 0.9363 0.1438; C 0.3544 0.3406 0.3140; C 0.3258 0.1388 0.2835; C 0.4086 0.1883 0.3952; C 0.7510 0.2246 0.4127; C 0.7846 0.1563 0.3072; C 0.7962 0.3609 0.3363; C 0.3650 0.3764 0.0965; C 0.6839 0.2096 0.0959; C 0.5738 0.4867 0.4221; C 0.5967 0.9515 0.3784; C 0.5913 0.5542 0.1930; C 0.4802 0.0003 0.1407; C 0.3859 0.2204 0.3201; C 0.7500 0.2542 0.3388; Li 0.8332 0.2030 0.8019; Li 0.9843 0.4231 0.6910; Li 0.0679 0.3295 0.7837; Li 0.8635 0.0789 0.7156; Li 0.4224 0.2058 0.1934; Li 0.6661 0.3295 0.2129; Li 0.6308 0.4145 0.3103; Li 0.4931 0.0743 0.2757; H 0.9293 0.4033 0.9720; H 0.9000 0.2598 0.9759; H 0.8595 0.3692 0.0155; H 0.7585 0.5025 0.8504; H 0.7690 0.5093 0.9402; H 0.8439 0.5461 0.9032; H 0.7168 0.2953 0.8559; H 0.7301 0.3081 0.9452; H 0.7755 0.1984 0.9106; H 0.7590 0.5240 0.5811; H 0.7945 0.6401 0.5427; H 0.8152 0.6271 0.6327; H 0.9528 0.6364 0.6345; H 0.9341 0.6464 0.5447; H 0.9917 0.5365 0.5858; H 0.8139 0.3870 0.5132; H 0.9098 0.3913 0.5133; H 0.8499 0.4995 0.4722; H 0.0761 0.1524 0.9686; H 0.0922 0.3017 0.9671; H 0.1625 0.2095 0.0101; H 0.1963 0.0747 0.8503; H 0.1452 0.0199 0.9076; H 0.2323 0.0847 0.9394; H 0.2163 0.2878 0.8447; H 0.2472 0.2952 0.9342; H 0.1723 0.3811 0.8929; H 0.8792 0.8384 0.6680; H 0.8486 0.8161 0.5791; H 0.8063 0.9224 0.6194; H 0.9265 0.0847 0.5259; H 0.8338 0.0642 0.5345; H 0.8784 0.9586 0.4958; H 0.9839 0.8413 0.5712; H 0.0111 0.8736 0.6594; H 0.0295 0.9711 0.5980; H 0.0477 0.6203 0.7308; H 0.1153 0.5643 0.7996; H 0.0738 0.6974 0.8079; H 0.0327 0.6309 0.9132; H 0.9828 0.5022 0.9107; H 0.0779 0.5000 0.9075; H 0.9123 0.6171 0.7361; H 0.9365 0.7036 0.8094; H 0.8876 0.5767 0.8136; H 0.7146 0.3687 0.7337; H 0.6465 0.3513 0.6572; H 0.7349 0.4031 0.6534; H 0.6978 0.1664 0.7645; H 0.7106 0.0554 0.7085; H 0.6314 0.1437 0.6879; H 0.7403 0.1035 0.5946; H 0.7501 0.2480 0.5725; H 0.6617 0.1931 0.5745; H 0.8700 0.0664 0.9283; H 0.9680 0.0762 0.9438; H 0.9256 0.9450 0.9541; H 0.8464 0.8942 0.7687; H 0.7989 0.9624 0.8253; H 0.8526 0.8395 0.8515; H 0.9845 0.9058 0.7901; H 0.9967 0.8558 0.8748; H 0.0352 0.9881 0.8598; H 0.1573 0.1641 0.7369; H 0.1821 0.1498 0.6573; H 0.1003 0.0851 0.6694; H 0.0280 0.3347 0.5614; H 0.0232 0.1845 0.5694; H 0.1037 0.2487 0.5525; H 0.1128 0.4482 0.6534; H 0.1883 0.3629 0.6441; H 0.1682 0.3784 0.7252; H 0.4390 0.4200 0.0308; H 0.4060 0.2773 0.0219; H 0.3481 0.3906 0.9854; H 0.3259 0.5091 0.1536; H 0.2955 0.5253 0.0640; H 0.3883 0.5569 0.1045; H 0.2797 0.3037 0.1410; H 0.3103 0.2121 0.0827; H 0.2504 0.3269 0.0523; H 0.5966 0.2989 0.0257; H 0.5865 0.1484 0.0246; H 0.6508 0.2132 0.9839; H 0.6885 0.0259 0.0918; H 0.7662 0.0896 0.1462; H 0.7568 0.0935 0.0567; H 0.7099 0.3894 0.0990; H 0.7688 0.3071 0.0601; H 0.7800 0.3029 0.1496; H 0.5397 0.3577 0.4856; H 0.5976 0.4626 0.5331; H 0.6363 0.3589 0.4882; H 0.4937 0.6107 0.3730; H 0.5128 0.6190 0.4631; H 0.4574 0.5070 0.4205; H 0.6324 0.6179 0.3802; H 0.6910 0.5129 0.4284; H 0.6513 0.6198 0.4703; H 0.5272 0.8298 0.3128; H 0.4808 0.9094 0.3658; H 0.5406 0.7970 0.4006; H 0.7144 0.9506 0.3851; H 0.6637 0.8585 0.3216; H 0.6809 0.8192 0.4089; H 0.6513 0.0546 0.4646; H 0.6144 0.9269 0.4889; H 0.5541 0.0397 0.4558; H 0.6187 0.5125 0.0969; H 0.5735 0.6450 0.0960; H 0.5222 0.5178 0.0940; H 0.5398 0.6160 0.2726; H 0.4761 0.5835 0.1943; H 0.5290 0.7088 0.2019; H 0.6772 0.6143 0.2777; H 0.6667 0.6998 0.2039; H 0.7103 0.5655 0.2066; H 0.4848 0.0899 0.0478; H 0.3945 0.0787 0.0634; H 0.4363 0.9598 0.0335; H 0.4477 0.8947 0.2177; H 0.4139 0.8450 0.1337; H 0.3731 0.9659 0.1624; H 0.5760 0.9079 0.1962; H 0.5922 0.9921 0.1271; H 0.5448 0.8611 0.1110; H 0.3382 0.3660 0.2603; H 0.3956 0.4004 0.3416; H 0.3053 0.3471 0.3357; H 0.3069 0.1624 0.2297; H 0.2772 0.1391 0.3060; H 0.3473 0.0520 0.2862; H 0.4505 0.2479 0.4222; H 0.4321 0.1027 0.4007; H 0.3617 0.1903 0.4199; H 0.7260 0.2933 0.4364; H 0.8073 0.2108 0.4428; H 0.7193 0.1468 0.4143; H 0.7557 0.0765 0.3119; H 0.8427 0.1438 0.3328; H 0.7819 0.1728 0.2533; H 0.7728 0.4336 0.3581; H 0.7975 0.3818 0.2834; H 0.8535 0.3508 0.3647"}, "gas": {"Li4Na4(OtBu)8": {"search": "The learned potential OrbMol-v2 relaxed 40 shaken starts, with any groups turned, and no other isomer tried. DFT relaxed the shape that it has in the crystal's start, and the potential's lowest. They ended within 0.3 kJ/mol.", "ligand_atoms_at_bonding_distance": "Li has 3 O (×4); Na has 4 O (×4)", "dipole_D": 0.0, "structure_Å": "Na 0.058 0.169 2.313; Na -2.318 0.069 0.053; Na 2.318 -0.069 -0.053; Na -0.058 -0.169 -2.313; O -1.880 1.391 1.915; O 1.978 -1.105 2.001; O -2.045 -1.274 -1.826; O 1.947 0.988 -2.090; O -1.036 -1.789 1.168; O 1.086 1.936 0.843; O -0.980 1.849 -1.122; O 0.930 -1.996 -0.889; C -4.197 1.789 2.514; C -2.383 1.865 4.240; C -2.522 3.654 2.490; C 2.597 -1.238 4.343; C 2.656 -3.262 2.866; C 4.322 -1.420 2.537; C -4.405 -1.533 -2.319; C -2.680 -1.714 -4.125; C -2.846 -3.494 -2.368; C 2.712 3.102 -2.988; C 4.280 1.164 -2.732; C 2.466 1.087 -4.458; C -1.605 -4.037 1.865; C -3.342 -2.229 1.794; C -1.529 -2.153 3.519; C 1.693 2.636 3.089; C 1.681 4.259 1.177; C 3.418 2.454 1.284; C -3.281 2.426 -1.644; C -1.445 4.128 -1.796; C -1.556 2.245 -3.449; C 1.391 -2.728 -3.159; C 3.204 -2.651 -1.434; C 1.369 -4.350 -1.247; C -2.719 2.147 2.763; C 2.860 -1.732 2.907; C -2.964 -1.977 -2.634; C 2.823 1.563 -3.036; C -1.857 -2.530 2.064; C 1.948 2.796 1.580; C -1.795 2.638 -1.981; C 1.704 -2.905 -1.663; Li -0.780 2.277 0.720; Li 0.823 -2.151 1.003; Li -0.946 -2.225 -0.680; Li 0.904 2.099 -1.043; H -4.370 0.724 2.738; H -4.460 1.971 1.459; H -4.881 2.384 3.142; H -1.325 2.103 4.442; H -3.002 2.463 4.929; H -2.550 0.801 4.469; H -1.472 3.941 2.676; H -3.158 4.288 3.130; H -2.772 3.886 1.439; H 2.771 -0.152 4.406; H 3.251 -1.731 5.080; H 1.551 -1.440 4.629; H 1.617 -3.515 3.144; H 3.324 -3.799 3.559; H 2.854 -3.646 1.850; H 4.503 -0.335 2.594; H 4.534 -1.754 1.507; H 5.039 -1.919 3.210; H -4.525 -0.459 -2.536; H -4.631 -1.700 -1.252; H -5.152 -2.085 -2.914; H -1.648 -2.014 -4.374; H -2.793 -0.642 -4.348; H -3.364 -2.273 -4.785; H -1.824 -3.842 -2.601; H -3.546 -4.088 -2.977; H -3.061 -3.712 -1.307; H 1.679 3.417 -3.219; H 3.380 3.599 -3.712; H 2.979 3.472 -1.982; H 4.393 0.070 -2.796; H 4.557 1.483 -1.714; H 4.994 1.620 -3.438; H 3.115 1.541 -5.225; H 1.422 1.352 -4.697; H 2.573 -0.007 -4.528; H -0.546 -4.280 2.060; H -1.840 -4.335 0.829; H -2.221 -4.654 2.540; H -4.009 -2.810 2.452; H -3.546 -1.161 1.975; H -3.597 -2.473 0.750; H -0.464 -2.341 3.731; H -2.127 -2.731 4.242; H -1.746 -1.085 3.687; H 0.639 2.857 3.324; H 2.324 3.310 3.690; H 1.923 1.603 3.399; H 0.632 4.532 1.387; H 1.864 4.402 0.098; H 2.327 4.966 1.724; H 3.621 2.543 0.204; H 3.635 1.423 1.607; H 4.115 3.122 1.816; H -3.474 2.684 -0.589; H -3.556 1.372 -1.814; H -3.942 3.047 -2.271; H -0.384 4.308 -2.039; H -1.615 4.438 -0.751; H -2.053 4.781 -2.443; H -0.492 2.370 -3.710; H -2.151 2.858 -4.145; H -1.844 1.192 -3.605; H 0.317 -2.885 -3.346; H 1.953 -3.438 -3.787; H 1.668 -1.710 -3.480; H 3.450 -2.753 -0.364; H 3.467 -1.634 -1.769; H 3.835 -3.359 -1.997; H 1.592 -4.505 -0.177; H 1.947 -5.093 -1.821; H 0.298 -4.560 -1.408"}}}, "run_times": ["r²SCAN single point on a molecule, to choose its spin, in VASP (120 atoms): 94 s on 32 vCPUs (Intel Xeon).", "rev-vdW-DF2 relaxation of a crystal and its cell in VASP (480 atoms): 6,885 s on 32 vCPUs (AMD EPYC).", "single points on a crystal, up to r²SCAN+rVV10, in VASP (480 atoms): 3,428 s on 32 vCPUs (AMD EPYC).", "single points on a crystal, up to PBE0, in VASP (480 atoms): 34,285 s on 32 vCPUs (AMD EPYC).", "rev-vdW-DF2 single point on a molecule in its crystal's shape, in VASP, 2 runs (120 atoms): 203 to 213 s each on 32 vCPUs (AMD EPYC).", "a search of a molecule's shapes, with the learned potential OrbMol-v2 (120 atoms): 1,345 s on 8 vCPUs (AMD EPYC).", "rev-vdW-DF2 relaxation of a molecule in VASP, 2 runs (120 atoms): 1,176 to 1,546 s each on 32 vCPUs (AMD EPYC).", "single points on a molecule, up to r²SCAN+rVV10, in VASP (120 atoms): 1,575 s on 32 vCPUs (AMD EPYC).", "single points on a molecule, up to PBE0, in VASP (120 atoms): 965 s on 32 vCPUs (AMD EPYC)."]}